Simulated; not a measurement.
{"material": "Ag(001) on Al-ended Ta₂AlC(0001) (211 MAX structure)", "family": "metal films on conducting carbides and nitrides", "design": {"metal": "Ag(001)", "substrate": "Ta2AlC(0001):Al"}, "interface": "Ag(001) on Al-ended Ta₂AlC(0001) (211 MAX structure)", "metal_structure": "fcc", "model": "A clean film on a clean face, at 0 K. It is strained to a common cell with at least six of its atoms to a layer, and never to a smaller one or a multiple of that, even where the two lattices match, so it usually meets the face at many different sites. The work of adhesion is the work to part them, or twice the metal's surface energy if that is less. The contact angle follows from it by the Young–Dupré equation.", "method": "r²SCAN+rVV10 with PAW at 450 eV, in the DFT code. The learned potential PET-MAD searched for the face's reconstruction and the film's placing, and DFT relaxed the lowest that it found, with the ceramic's lower half held and the film's outer layers rigid. There is no dipole correction. Each material's crystal and surface energy, and an insulator's band edges, were calculated once beforehand, and aren't among this design's timed runs.", "check_against_measurements": {"summary": "The work of adhesion was compared with published wetting, mostly read at second hand (Samsonov 1980, Xiao 1996, Nicholas 1998, Frage 2002, and others). Nearly all is of liquid drops, whose works were divided by 0.78, the median ratio of the liquids' measured tensions to the calculated surface energies. Only six pairs on these crystals were scored, too few for a verdict. Changes between Ag, Cu, Co and Ni on TiN were 0.89 J/m² off, against 1.68 for predicting none. The one change of substrate was 2.7 J/m² off, against a single doubtful angle for Co on ZrN, so the least change is supported only for a change of metal. On TiN and TiC, Ag, Cu, Co and Sn came out 0.5 to 1.2 J/m² too high. Pairs that reacted in the laboratory or were disputed were left out, though some are allowed here, such as Co on TiC. The angle was not scored, and the height is unchecked. Those six are all on the rock salt structure. Two that were found later, Cu on Mo₂C and Ag on Ti₂SnC, were missed by 0.1 and 0.2 J/m². The second was calculated to wet fully, so its value is just twice silver's surface energy. The other structures are unchecked, as are films of Sb, Bi and compounds.", "properties": {"work of adhesion": {"bar": "missed, with an error in a change of 1.30 J/m² where at most 0.45 was allowed, on 4 independent changes where 8 were needed", "least_change_taken_as_resolved": "1.5 J/m²"}}}, "known_limit": "The work to part is the strained film's, while the metal's surface energy is the unstrained one. The contact angle, the cap on the work of adhesion and any interface energy therefore mix the two, and may be biased where the strain changes the film's area by over 5%, as it does in this cell. The size of that bias wasn't calculated.", "warnings": ["This face's ending names its highest atoms, or an ionic crystal's highest cation, which needn't make up its whole outer plane."], "work_of_adhesion_J_per_m2": 2.59, "work_to_part_J_per_m2": 2.59, "work_to_part_before_sides_relax_J_per_m2": 2.73, "work_to_part_by_PET_MAD_J_per_m2": 2.02, "given_back_as_sides_relax_J_per_m2": {"film": 0.1, "ceramic": 0.04}, "contact_angle_degrees": 0, "metal_surface_energy_J_per_m2": 1.29, "ceramic_surface_energy_mean_of_both_faces_J_per_m2": 2.78, "first_layer_above_highest_ceramic_atom_angstrom": 2.06, "first_layer_to_nearest_ceramic_atom": {"Ag–Al": {"least_angstrom": 2.49, "mean_angstrom": 2.58, "film_atoms": 11, "film_atoms_near_the_least": 11, "near_means_within_angstrom": 0.35}, "Ag–Ta": {"least_angstrom": 4.26, "mean_angstrom": 4.49, "film_atoms": 11, "film_atoms_near_the_least": 8, "near_means_within_angstrom": 0.35}, "Ag–C": {"least_angstrom": 5.63, "mean_angstrom": 5.75, "film_atoms": 11, "film_atoms_near_the_least": 10, "near_means_within_angstrom": 0.35}}, "in_the_top_angstrom_of_a_cell_of_the_bare_face": "1 Al", "area_angstrom2": 97.9, "film_principal_strains": [0.0649, 0.006], "angle_as_laid_between_film_shortest_in_plane_bond_and_face_shortest_repeat_degrees": 13.9, "k_mesh": [3, 3, 1], "crystals": ["Ta₂AlC is indexed in P63/mmc, with a = 3.069 Å, c = 13.909 Å, as DFT relaxed it. It started from the Materials Project's entry mp-1025441, which PET-MAD relaxed first."], "structure_relaxed_by_PET_MAD": {"cell_angstrom": [[-4.603, 7.973, 0.0], [-7.672, -7.973, 0.0], [0.0, 0.0, 31.0]], "elements": ["Al", "Al", "Al", "Al", "Al", "Al", "Al", "Al", "Al", "Al", "Al", "Al", "Ta", "Ta", "Ta", "Ta", "Ta", "Ta", "Ta", "Ta", "Ta", "Ta", "Ta", "Ta", "C", "C", "C", "C", "C", "C", "C", "C", "C", "C", "C", "C", "Ta", "Ta", "Ta", "Ta", "Ta", "Ta", "Ta", "Ta", "Ta", "Ta", "Ta", "Ta", "Al", "Al", "Al", "Al", "Al", "Al", "Al", "Al", "Al", "Al", "Al", "Al", "Ta", "Ta", "Ta", "Ta", "Ta", "Ta", "Ta", "Ta", "Ta", "Ta", "Ta", "Ta", "C", "C", "C", "C", "C", "C", "C", "C", "C", "C", "C", "C", "Ta", "Ta", "Ta", "Ta", "Ta", "Ta", "Ta", "Ta", "Ta", "Ta", "Ta", "Ta", "Ag", "Ag", "Ag", "Ag", "Ag", "Ag", "Ag", "Ag", "Ag", "Ag", "Ag", "Ag", "Ag", "Ag", "Ag", "Ag", "Ag", "Ag", "Ag", "Ag", "Ag", "Ag", "Ag", "Ag", "Ag", "Ag", "Ag", "Ag", "Ag", "Ag", "Ag", "Ag", "Ag", "Ag", "Ag", "Ag", "Ag", "Ag", "Ag", "Ag", "Ag", "Ag", "Ag", "Ag"], "positions_angstrom": [[-9.244, -1.789, 17.106], [-7.705, 0.752, 17.262], [-6.042, 3.625, 17.294], [-7.628, -4.463, 17.167], [-6.116, -1.832, 17.164], [-4.629, 0.878, 17.282], [-2.982, 3.59, 17.213], [-10.828, 0.813, 17.165], [-4.531, -4.49, 17.269], [-3.049, -1.693, 17.172], [-1.609, 0.877, 17.203], [-4.608, 6.345, 17.141], [-7.668, -0.894, 14.981], [-6.132, 1.774, 15.025], [-4.594, 4.437, 14.997], [-6.118, -3.559, 14.979], [-4.603, -0.883, 14.988], [-3.072, 1.777, 14.989], [-9.198, -3.547, 14.964], [-9.195, 1.763, 15.002], [-7.658, 4.423, 15.01], [-1.538, -0.874, 14.958], [-7.676, -6.2, 14.968], [-10.744, -0.88, 14.946], [-9.196, 0.001, 13.723], [-7.663, 2.655, 13.749], [-6.135, 5.315, 13.735], [-7.657, -2.663, 13.728], [-6.134, 0.005, 13.741], [-4.606, 2.66, 13.742], [-3.064, 5.313, 13.717], [-6.127, -5.323, 13.729], [-4.59, -2.659, 13.741], [-3.072, 0.006, 13.721], [-1.537, 2.656, 13.716], [0.002, 0.003, 13.703], [-9.198, -1.771, 12.454], [-7.663, 0.892, 12.47], [-6.139, 3.542, 12.473], [-7.665, -4.43, 12.456], [-6.13, -1.769, 12.466], [-4.609, 0.892, 12.467], [-3.076, 3.541, 12.458], [-10.731, 0.892, 12.452], [-4.592, -4.43, 12.47], [-3.071, -1.775, 12.462], [-1.54, 0.89, 12.45], [-4.607, 6.195, 12.451], [-7.672, -0.886, 10.207], [-6.137, 1.772, 10.207], [-4.603, 4.429, 10.207], [-6.137, -3.543, 10.207], [-4.603, -0.886, 10.207], [-3.069, 1.772, 10.207], [-9.206, -3.543, 10.207], [-9.206, 1.772, 10.207], [-7.672, 4.429, 10.207], [-1.534, -0.886, 10.207], [-7.672, -6.201, 10.207], [-10.74, -0.886, 10.207], [-9.204, -1.771, 7.965], [-7.67, 0.886, 7.965], [-6.136, 3.544, 7.965], [-7.67, -4.429, 7.965], [-6.136, -1.771, 7.965], [-4.601, 0.886, 7.965], [-3.067, 3.544, 7.965], [-10.738, 0.886, 7.965], [-4.601, -4.429, 7.965], [-3.067, -1.771, 7.965], [-1.532, 0.886, 7.965], [-4.601, 6.201, 7.965], [-9.204, 0.001, 6.7], [-7.67, 2.658, 6.7], [-6.135, 5.316, 6.7], [-7.67, -2.657, 6.7], [-6.135, 0.001, 6.7], [-4.601, 2.658, 6.7], [-10.738, -2.657, 6.7], [-6.135, -5.314, 6.7], [-4.601, -2.657, 6.7], [-3.067, 0.001, 6.7], [-9.204, -5.314, 6.7], [-12.273, 0.001, 6.7], [-7.669, -0.885, 5.5], [-6.135, 1.773, 5.5], [-4.6, 4.43, 5.5], [-6.135, -3.542, 5.5], [-4.6, -0.885, 5.5], [-3.066, 1.773, 5.5], [-9.203, -3.542, 5.5], [-9.203, 1.773, 5.5], [-7.669, 4.43, 5.5], [-1.532, -0.885, 5.5], [-7.669, -6.2, 5.5], [-10.738, -0.885, 5.5], [-15.196, -3.177, 19.336], [-10.61, 4.307, 19.294], [-9.588, 1.445, 19.344], [-12.474, 0.46, 19.356], [-15.532, -0.216, 19.387], [-18.666, -0.78, 19.482], [-13.483, 3.48, 19.42], [-16.241, 2.589, 19.437], [-14.428, -5.944, 19.401], [-13.906, 6.435, 19.618], [-12.155, -2.551, 19.504], [-13.399, -4.198, 21.481], [-16.317, -4.835, 21.441], [-8.058, 0.261, 21.504], [-11.008, -0.51, 21.527], [-13.908, -1.306, 21.434], [-16.85, -1.99, 21.404], [-11.532, 2.388, 21.381], [-14.414, 1.58, 21.435], [-17.362, 0.887, 21.481], [-12.108, 5.268, 21.492], [-15.049, 4.494, 21.529], [-15.103, -3.077, 23.462], [-10.361, 4.171, 23.462], [-9.803, 1.272, 23.462], [-12.732, 0.547, 23.462], [-15.661, -0.178, 23.462], [-18.59, -0.902, 23.462], [-13.29, 3.446, 23.462], [-16.219, 2.722, 23.462], [-14.545, -5.976, 23.462], [-13.848, 6.346, 23.462], [-12.174, -2.352, 23.462], [-13.36, -4.164, 25.5], [-16.289, -4.889, 25.5], [-8.059, 0.185, 25.5], [-10.988, -0.54, 25.5], [-13.917, -1.265, 25.5], [-16.847, -1.99, 25.5], [-11.546, 2.359, 25.5], [-14.475, 1.634, 25.5], [-17.404, 0.91, 25.5], [-12.104, 5.258, 25.5], [-15.033, 4.534, 25.5]]}, "structure_relaxed_by_DFT": {"cell_angstrom": [[-4.603, 7.973, 0.0], [-7.672, -7.973, 0.0], [0.0, 0.0, 31.0]], "elements": ["Al", "Al", "Al", "Al", "Al", "Al", "Al", "Al", "Al", "Al", "Al", "Al", "Ta", "Ta", "Ta", "Ta", "Ta", "Ta", "Ta", "Ta", "Ta", "Ta", "Ta", "Ta", "C", "C", "C", "C", "C", "C", "C", "C", "C", "C", "C", "C", "Ta", "Ta", "Ta", "Ta", "Ta", "Ta", "Ta", "Ta", "Ta", "Ta", "Ta", "Ta", "Al", "Al", "Al", "Al", "Al", "Al", "Al", "Al", "Al", "Al", "Al", "Al", "Ta", "Ta", "Ta", "Ta", "Ta", "Ta", "Ta", "Ta", "Ta", "Ta", "Ta", "Ta", "C", "C", "C", "C", "C", "C", "C", "C", "C", "C", "C", "C", "Ta", "Ta", "Ta", "Ta", "Ta", "Ta", "Ta", "Ta", "Ta", "Ta", "Ta", "Ta", "Ag", "Ag", "Ag", "Ag", "Ag", "Ag", "Ag", "Ag", "Ag", "Ag", "Ag", "Ag", "Ag", "Ag", "Ag", "Ag", "Ag", "Ag", "Ag", "Ag", "Ag", "Ag", "Ag", "Ag", "Ag", "Ag", "Ag", "Ag", "Ag", "Ag", "Ag", "Ag", "Ag", "Ag", "Ag", "Ag", "Ag", "Ag", "Ag", "Ag", "Ag", "Ag", "Ag", "Ag"], "positions_angstrom": [[-9.268, -1.792, 17.064], [-7.744, 0.679, 17.232], [-5.969, 3.67, 17.261], [-7.608, -4.492, 17.137], [-6.103, -1.829, 17.124], [-4.686, 0.846, 17.257], [-2.979, 3.618, 17.18], [-10.861, 0.812, 17.142], [-4.449, -4.531, 17.241], [-3.057, -1.658, 17.132], [-1.653, 0.918, 17.192], [-4.645, 6.428, 17.113], [-7.679, -0.891, 14.932], [-6.148, 1.784, 14.99], [-4.598, 4.454, 14.953], [-6.126, -3.55, 14.942], [-4.613, -0.871, 14.942], [-3.081, 1.786, 14.954], [-9.204, -3.539, 14.92], [-9.207, 1.766, 14.96], [-7.665, 4.438, 14.97], [-1.549, -0.861, 14.914], [-7.683, -6.195, 14.928], [-10.755, -0.871, 14.902], [-9.204, 0.006, 13.683], [-7.675, 2.663, 13.722], [-6.141, 5.322, 13.7], [-7.661, -2.662, 13.687], [-6.144, 0.017, 13.707], [-4.619, 2.67, 13.719], [-3.069, 5.318, 13.679], [-6.136, -5.32, 13.696], [-4.597, -2.654, 13.707], [-3.084, 0.018, 13.686], [-1.546, 2.658, 13.685], [-0.009, 0.01, 13.664], [-9.202, -1.772, 12.425], [-7.671, 0.896, 12.442], [-6.145, 3.546, 12.45], [-7.67, -4.432, 12.43], [-6.133, -1.767, 12.438], [-4.616, 0.899, 12.441], [-3.081, 3.543, 12.435], [-10.739, 0.891, 12.423], [-4.6, -4.428, 12.446], [-3.075, -1.769, 12.437], [-1.547, 0.892, 12.42], [-4.61, 6.199, 12.423], [-7.672, -0.886, 10.207], [-6.137, 1.772, 10.207], [-4.603, 4.429, 10.207], [-6.137, -3.543, 10.207], [-4.603, -0.886, 10.207], [-3.069, 1.772, 10.207], [-9.206, -3.543, 10.207], [-9.206, 1.772, 10.207], [-7.672, 4.429, 10.207], [-1.534, -0.886, 10.207], [-7.672, -6.201, 10.207], [-10.74, -0.886, 10.207], [-9.204, -1.771, 7.965], [-7.67, 0.886, 7.965], [-6.136, 3.544, 7.965], [-7.67, -4.429, 7.965], [-6.136, -1.771, 7.965], [-4.601, 0.886, 7.965], [-3.067, 3.544, 7.965], [-10.738, 0.886, 7.965], [-4.601, -4.429, 7.965], [-3.067, -1.771, 7.965], [-1.532, 0.886, 7.965], [-4.601, 6.201, 7.965], [-9.204, 0.001, 6.7], [-7.67, 2.658, 6.7], [-6.135, 5.316, 6.7], [-7.67, -2.657, 6.7], [-6.135, 0.001, 6.7], [-4.601, 2.658, 6.7], [-10.738, -2.657, 6.7], [-6.135, -5.314, 6.7], [-4.601, -2.657, 6.7], [-3.067, 0.001, 6.7], [-9.204, -5.314, 6.7], [-12.273, 0.001, 6.7], [-7.669, -0.885, 5.5], [-6.135, 1.773, 5.5], [-4.6, 4.43, 5.5], [-6.135, -3.542, 5.5], [-4.6, -0.885, 5.5], [-3.066, 1.773, 5.5], [-9.203, -3.542, 5.5], [-9.203, 1.773, 5.5], [-7.669, 4.43, 5.5], [-1.532, -0.885, 5.5], [-7.669, -6.2, 5.5], [-10.738, -0.885, 5.5], [-15.199, -3.227, 19.229], [-10.577, 4.309, 19.198], [-9.524, 1.498, 19.223], [-12.492, 0.351, 19.278], [-15.586, -0.273, 19.335], [-18.672, -0.787, 19.411], [-13.473, 3.558, 19.348], [-16.152, 2.488, 19.356], [-14.338, -5.97, 19.25], [-13.924, 6.497, 19.531], [-12.149, -2.733, 19.321], [-13.388, -4.227, 21.326], [-16.293, -4.85, 21.289], [-8.057, 0.265, 21.359], [-11.015, -0.529, 21.4], [-13.873, -1.354, 21.253], [-16.846, -2.021, 21.269], [-11.519, 2.36, 21.194], [-14.37, 1.554, 21.289], [-17.364, 0.867, 21.355], [-12.109, 5.255, 21.336], [-15.05, 4.504, 21.386], [-15.096, -3.089, 23.262], [-10.353, 4.159, 23.262], [-9.795, 1.26, 23.262], [-12.724, 0.535, 23.262], [-15.654, -0.19, 23.262], [-18.583, -0.915, 23.262], [-13.282, 3.434, 23.262], [-16.212, 2.709, 23.262], [-14.538, -5.988, 23.262], [-13.84, 6.333, 23.262], [-12.167, -2.364, 23.262], [-13.352, -4.176, 25.3], [-16.281, -4.901, 25.3], [-8.052, 0.172, 25.3], [-10.981, -0.552, 25.3], [-13.91, -1.277, 25.3], [-16.839, -2.002, 25.3], [-11.539, 2.347, 25.3], [-14.468, 1.622, 25.3], [-17.397, 0.897, 25.3], [-12.097, 5.246, 25.3], [-15.026, 4.521, 25.3]]}, "run_times": ["search of a film's placings with PET-MAD (140 atoms): 85 s on 16 vCPUs (AMD EPYC).", "r²SCAN+rVV10 relaxation of a slab, 5 runs (44 to 140 atoms): 56 to 537 s each on 16 vCPUs (AMD EPYC, Intel Xeon)."]}